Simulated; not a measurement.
{"formula": "Li2TaNbRu2Si2", "space_group": "P-4m2", "property": "spin–orbit splittings at the band edges", "method": {"name": "r²SCAN with spin–orbit coupling", "program": "dft", "known_error": "In our tests on 11 semiconductors with no atom heavier than tellurium, r²SCAN's split-off energies were typically 5% under the measured ones (in Carrier and Wei, arXiv:cond-mat/0403409), while its gaps are usually too narrow, and its spin splittings have had only one test against measurement (Sakano et al., arXiv:1205.3005)."}, "notes": ["The bands, and so the gap, were made self-consistent with spin–orbit coupling, with no atom moved.", "The remaining notes are on the crystal's structure and ground state.", "In an intermetallic compound, boride, carbide or silicide of a transition metal, the gap in r²SCAN can be too wide as well as too narrow."], "structure": {"cell": {"a": 4.25, "c": 6.013}, "sites": [["Li", "2g", 0, 0.5, 0.2512], ["Ta", "1a", 0, 0, 0], ["Nb", "1c", 0.5, 0.5, 0.5], ["Ru", "2g", 0, 0.5, 0.7506], ["Si", "1b", 0.5, 0.5, 0], ["Si", "1d", 0, 0, 0.5]], "relaxed_in": "r²SCAN", "starting_structure": "a calculated one from the Open Quantum Materials Database"}, "values": {"r²SCAN_gap_without_the_coupling_eV": 0.49, "r²SCAN_gap_with_the_coupling_eV": 0.48, "valence_top_at": "R", "conduction_bottom_at": "M", "valence_spin_splitting_meV": 0, "valence_spin_splitting_coefficient_α_eV_Å": "under 0.05", "conduction_spin_splitting_meV": 0, "conduction_spin_splitting_coefficient_α_eV_Å": "under 0.05"}, "ground_state": {"method": "r²SCAN", "program": "dft", "energy_above_hull_meV_per_atom": 0, "magnetic_order": "none"}, "notes_on_the_results": {"notes": ["Without the coupling, neither edge is a threefold level that lies clear of the other bands, so no split-off energy is given.", "Spins at the valence edge: the band's two branches lie within 1 meV of each other. Near R they have no splitting that is linear in k, or one with a coefficient under 0.05 eV Å. The fit gives about 0.008, which is too small to be resolved here.", "Spins at the conduction edge: the band's two branches lie within 1 meV of each other. Near M they have no splitting that is linear in k, or one with a coefficient under 0.05 eV Å. The fit gives about 0.013, which is too small to be resolved here."]}, "run_times": {"this_property": ["r²SCAN+SOC single point with band energies (8 atoms, 150 k-points, with a search for the band edges over many further k-points): 25 s on 16 vCPUs (Intel Xeon)."]}}